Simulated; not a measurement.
{"formula": "CaLaCuTeS2", "space_group": "Cmcm", "property": "relaxed structure and formation energy", "method": {"name": "r²SCAN+rVV10", "program": "dft"}, "notes": ["A learned potential took the relaxation's first steps, and DFT finished it. No distortion of lower symmetry was looked for, except any that an order of spins or orbitals brings, so the crystal may be unstable against one.", "The values with spin–orbit coupling rest on a further run, with no atom moved. All the others leave it out.", "The hull is built from a list of measured and predicted phases of these elements, in the same method. Most of those were relaxed by a learned potential and then loosely by DFT, which in a few left the potential's cell as it was.", "In our tests the cohesive energies of 22 transition metals missed by 0.4 eV per atom on average, and a compound carries its elements' errors in proportion.", "Our list of phases has no other structure of this formula, so none was compared.", "r²SCAN+rVV10 puts Cu's and Ag's filled d levels too high, so such a compound's gap is typically 0.6 to 1.1 eV too narrow, and can close."], "structure": {"cell": {"a": 4.044, "b": 13.426, "c": 11.54}, "sites": [["Ca", "4c", 0, 0.2093, 0.25], ["La", "4a", 0, 0, 0], ["Cu", "4c", 0, 0.519, 0.25], ["Te", "4c", 0, 0.8939, 0.25], ["S", "8f", 0, 0.3719, 0.5949]], "relaxed_in": "r²SCAN+rVV10", "before_relaxation": {"source": "a calculated one from the Open Quantum Materials Database", "space_group": "Cmcm", "cell": {"a": 4.053, "b": 13.627, "c": 11.525}, "sites": [["Ca", "4c", 0, 0.2071, 0.25], ["La", "4a", 0, 0, 0], ["Cu", "4c", 0, 0.517, 0.25], ["Te", "4c", 0, 0.8912, 0.25], ["S", "8f", 0, 0.374, 0.5944]]}}, "values": {"formation_energy_eV_per_atom": -1.714, "energy_above_hull_meV_per_atom": 125, "cohesive_energy_eV_per_atom": 4.92, "band_gap_eV": 1.03, "gap_is_direct": true, "least_direct_gap_eV": 1.03, "density_g_per_cm3": 4.6, "volume_Å3_per_atom": 26.11, "magnetic_order": "none", "formation_energy_with_spin_orbit_eV_per_atom": -1.711, "band_gap_with_spin_orbit_eV": 1.0, "least_direct_gap_with_spin_orbit_eV": 1.0, "dimensions_of_bonding": 3, "is_polar": false, "nearest_neighbours_Å": {"Cu–S": 2.31, "Cu–Te": 2.63, "La–S": 2.87, "Ca–S": 2.91}, "neighbours": {"Ca": "4 S at 2.91 Å and 2 Te at 3.20 Å [CaS₄Te₂ trigonal prism]", "La": "4 S at 2.87 Å and 2 Te at 3.22 Å [LaS₄Te₂ octahedron, angles 86 to 94°]", "Cu": "2 S at 2.31 Å (101° apart) and 2 Te at 2.63 Å [CuS₂Te₂ tetrahedron, angles 101 to 114°]", "Te": "2 Cu at 2.63 Å (101° apart), 2 Ca at 3.20 Å and 2 La at 3.22 Å", "S": "1 Cu at 2.31 Å, 2 La at 2.87 Å and 2 Ca at 2.91 Å"}, "shortest_distances_of_other_pairs_Å": {"Ca–Cu": 3.26, "La–Cu": 3.53}, "lowest_mixture_of_other_formulas": [{"formula": "LaCuTeS", "space_group": "P2_1/c", "share_of_atoms": 0.667, "formation_energy_eV_per_atom": -1.516, "structure_is_from": "the Materials Project"}, {"formula": "CaS", "space_group": "Fm-3m", "share_of_atoms": 0.333, "formation_energy_eV_per_atom": -2.485, "structure_is_from": "the Materials Project"}], "energy_above_that_mixture_meV_per_atom": 125}, "notes_on_the_results": {"notes": ["Through its 2 Te and 4 S, Ca shares faces with 2 Ca, edges with 2 La and 3 Cu, and corners with 8 La and 2 Cu. Through its 2 Te and 4 S, La shares edges with 2 Ca, 2 La and 4 Cu, and corners with 8 Ca and 2 La (La–Te–La 127°). Through its 2 Te and 2 S, Cu shares edges with 3 Ca and 4 La, and corners with 2 Ca and 2 Cu (Cu–Te–Cu 101°).", "The formation energy is relative to fcc Ca, double hcp La, fcc Cu, trigonal Te and orthorhombic S₈.", "No moments survive from a start with parallel spins.", "The band gap is direct, at the zone-boundary point k = (0, 1, 0). Here k is in the reciprocal axes of the conventional cell."], "on_the_method": {"known_error": "On compounds with a large volume per atom in our tests, it missed measured formation enthalpies by 0.06 eV per atom and volumes by 1.7% on average. Its competing phases and elements may have used any of our builds. Put on one zero, their energies agreed within 0.13 meV per atom in nine of ten, but about one magnetic run in fifty ended in another state."}}, "run_times": {"relaxation_and_ground_state": ["The learned potential PET-MAD, first guess at the structure, which DFT may not use (12 atoms): 10 s on 4 vCPUs (AMD EPYC).", "r²SCAN+rVV10 single point, 3 runs (12 atoms): from 9 s (24 k-points) to 27 s (144 k-points) on 4 vCPUs (AMD EPYC), summing to 50 s.", "r²SCAN+rVV10 relaxation (12 atoms, 40 k-points, 6 steps): 12 s on 16 vCPUs (AMD EPYC).", "r²SCAN+rVV10 single point with band energies (12 atoms, 40 k-points, bands at 56 k-points): 14 s on 16 vCPUs (AMD EPYC).", "r²SCAN+rVV10 single point with band energies (12 atoms, 40 k-points, bands at 4 k-points): 10 s on 4 vCPUs (AMD EPYC).", "r²SCAN+rVV10+SOC single point with band energies (12 atoms, 24 k-points, bands at 9 k-points): 12 s on 16 vCPUs (AMD EPYC).", "Together these used 15 vCPU-minutes."]}}